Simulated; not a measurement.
{"formula": "Y2VO5", "space_group": "C2/c", "property": "Bader charges", "method": {"name": "r²SCAN+U (U = 1 eV on V), with Bader's analysis of the density", "program": "our DFT code", "known_error": "In our tests on over 100 crystals, our DFT code's and VASP's mean charges of an element differed by 0.01 e in the median, and by about 0.3 e at most, in perchlorates, where our DFT code's match a calculation with all the electrons."}, "notes": ["Sites are numbered by element in the order of the structure's list, and are given only where an element's atoms differ by 0.05 e or more.", "A Bader charge is not an oxidation state: in a salt it's usually smaller, and in an alloy it also counts how the atoms share the space.", "Our own script averages the atoms' charges, and gives any maximum of the density on a bond between two like atoms of a non-metal or metalloid to those atoms.", "The remaining notes are on the crystal's structure and ground state.", "A crystal with this formula and space group has been made, but this one began from another, predicted structure, and needn't have the same arrangement of atoms.", "r²SCAN+U can choose the wrong magnetic order, or give one to a crystal that really has none.", "A U can give moments to a compound with one d electron that really has none, as it does the metal SrVO₃, and VO₂, whose ions really pair."], "caution": "The crystal's structure or ground state is in some doubt; see the notes after the results.", "structure": {"cell": {"a": 15.083, "b": 6.828, "c": 10.261, "beta": 121.76}, "sites": [["Y", "8f", 0.0326, 0.2396, 0.4558], ["Y", "8f", 0.1339, 0.1418, 0.8328], ["V", "8f", 0.1856, 0.4037, 0.3102], ["O", "8f", 0.0202, 0.1036, 0.903], ["O", "8f", 0.0781, 0.485, 0.6473], ["O", "8f", 0.1115, 0.191, 0.3084], ["O", "8f", 0.194, 0.1595, 0.6675], ["O", "8f", 0.2064, 0.4299, 0.9577]], "relaxed_in": "r²SCAN+U (U = 1 eV on V)", "starting_structure": "a calculated one from the Open Quantum Materials Database"}, "values": {"mean_charges_e": {"Y": 2.26, "V": 2.09, "O": -1.32}, "charges_of_unlike_sites_e": {"O1": -1.43, "O2": -1.27, "O3": -1.34, "O4": -1.28, "O5": -1.29}, "mean_basin_volumes_Å3": {"Y": 12.7, "V": 8.6, "O": 15.7}}, "ground_state": {"method": "r²SCAN+U", "program": "our DFT code", "energy_above_hull_meV_per_atom": 68, "magnetic_order": "ferromagnetic", "kind_of_order_is_decided_in_this_method": false}, "notes_on_the_results": {"notes": ["The remaining notes are on the crystal's structure and ground state.", "The magnetic order is undecided, since the lowest states are too close to rank with confidence.", "The gap depends on the order: in r²SCAN+U and on the same k-points, another state, with opposed spins and no net moment, has a gap that is 0.10 eV wider."]}, "run_times": {"this_property": ["Our DFT code, r²SCAN+U single point with Bader charges (32 atoms, 96 k-points, spin-polarised): 67 s on 16 vCPUs (AMD EPYC)."]}}